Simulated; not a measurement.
{"formula": "Li2AgSnF8", "space_group": "Cmmm", "property": "refractive index and optical absorption", "method": {"name": "r²SCAN by independent particles, moved to HSE06's gap, without excitons, local fields, phonons or spin–orbit coupling", "program": "dft", "known_error": "We have no test on magnets, and in our tests on 54 other crystals with direct gaps over 1.2 eV, it missed the refractive index measured below the gap by 3% on average."}, "notes": ["The onsets share the error of HSE06's gap. We have no test on such magnets, and in our tests on 44 magnetic insulators of 3d metals HSE06 missed the measured gap by 0.7 eV on average.", "The remaining notes are on the crystal's structure and ground state.", "r²SCAN can choose the wrong magnetic order, or give one to a crystal that really has none."], "caution": "Some of these results are doubtful; see the notes after them.", "values": {"refractive_index_at_long_wavelengths": 1.57, "electronic_permittivity": 2.48, "refractive_index_at_589_nm": 1.63, "refractive_index_at_589_nm_by_polarisation": {"along a": 1.89, "along b": 1.48, "along c": 1.52}, "birefringence_at_long_wavelengths": 0.272, "birefringence_at_589_nm": 0.409, "abbe_number": 7.9, "onset_of_direct_absorption_at_1_per_μm_eV": 3.08, "onset_above_band_gap_eV": 0.02, "onset_of_direct_absorption_at_10_per_μm_eV": 3.08, "direct_absorption_at_589_nm_per_μm": 0, "efficiency_of_an_ideal_solar_cell_0.5_μm_thick_by_direct_absorption_percent": 1.5}, "structure": {"cell": {"a": 6.579, "b": 6.592, "c": 6.763}, "sites": [["Li", "4k", 0, 0, 0.233], ["Ag", "2b", 0.5, 0, 0], ["Sn", "2c", 0.5, 0, 0.5], ["F", "4g", 0.1915, 0, 0], ["F", "4h", 0.2036, 0, 0.5], ["F", "8n", 0, 0.2958, 0.2836]], "relaxed_in": "r²SCAN", "starting_structure": "a calculated one from the Alexandria database"}, "ground_state": {"method": "r²SCAN", "program": "dft", "energy_above_hull_meV_per_atom": 53, "magnetic_order": "antiferromagnetic"}, "notes_on_the_results": {"notes": ["Every transition is moved up by 1.73 eV, which makes the least direct gap 3.08 eV, as in HSE06. That is also its band gap, to within 0.02 eV.", "The transition across r²SCAN's least direct gap is weak: its Kane energy 2|p|²/m is 0.24 eV, as a mean over polarisations (0.70 along a, 0.00 along b and 0.02 along c). No transition at that point up to 3.0 eV higher has a mean Kane energy of 1 eV. But absorption is strong just above that gap, so the transition across the least direct gap doesn't describe the edge.", "Some polarisation reaches 1 per μm at 3.08 eV, and each has done so by 3.96 eV. But they don't all reach it at once until 5.05 eV. By axis, it is first reached at 3.08 eV along a, 3.78 eV along b and 3.08 eV along c.", "Up to 10 eV, the mean ε₂, smoothed by 0.1 eV, has peaks of 3.3 at 3.1 eV, 2.3 at 5.2 eV, 0.85 at 6.7 eV and 0.78 at 9.3 eV.", "The mean indices, the absorption, its onsets and the efficiency are from n and k averaged over the three principal polarisations, whose permittivities are the eigenvalues of the complex tensor. The electronic permittivity is the mean of those eigenvalues in the static limit, and so needn't be the mean index squared.", "Sunlight (AM1.5G) offers 1.5 mA/cm² above the band gap of 3.06 eV, of which a film 500 nm thick on a mirror, with no reflection at its front, absorbs 0.6. With only the radiative loss of a perfect absorber with that gap, a film's efficiency would be 1.5%. That is as uncertain as the absorption near the edge.", "At photon energies where a polarisation has a negative ε₁ and an ε₂ under 0.05, it reflects light and hardly absorbs it, so its k counts as zero in the absorption, the onsets and the efficiency. That holds for a uniform film, and for these smeared lines, which have no far tails. Lines with tails could absorb much of that light, and so could a film of very fine grains, unless all three ε₁ are negative. Counting that k would raise the efficiency from 1.5 to 2.3%.", "The shift exceeds the gap that it corrects, so the strength of the absorption near the edge is uncertain. Where that absorption is strong, the index is uncertain too, even at long wavelengths. In a magnet one shift for all transitions is crude, and those within an ion's own shell, which colour many such crystals, are missing.", "The order of its spins splits polarisations that the given structure makes alike, so the spread of the onsets is unsure, and the birefringence may owe something to that order.", "The remaining notes are on the crystal's structure and ground state.", "Without a U, the gap in r²SCAN of a compound with moments on an open d shell can be several times too narrow."]}, "run_times": {"this_property": ["HSE06 single point with band energies (24 atoms, 30 k-points, bands at 6 k-points, spin-polarised): 40 s on 16 vCPUs (AMD EPYC).", "r²SCAN single point with independent-particle optics (24 atoms, 128 k-points, 161 bands, k·p interpolation between the k-points, spin-polarised): 63 s on 16 vCPUs (Intel Xeon).", "r²SCAN single point with independent-particle optics (24 atoms, 128 k-points, 1 k-point for the optics, 31 empty bands, spin-polarised): 31 s on 16 vCPUs (Intel Xeon).", "Together these used 36 vCPU-minutes."]}}